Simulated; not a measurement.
{"material": "Ti₂AlN on InP(001)", "family": "semiconductors under one contact", "design": {"semiconductor": "InP", "face": "(001)", "contact": "Ti2AlN"}, "name": "Ti₂AlN on InP(001)", "semiconductor": "InP", "semiconductor_face": "(001)", "contact": "Ti2AlN", "contact_structure": "MAX phase", "contact_space_group": "P6_3/mmc", "spin": "none, so any magnetic order is left out", "terminating_element": null, "segregated_element": null, "method": "Periodic cells of alternating semiconductor and contact, each with two interfaces and its own orientation of the contact, which takes the strain. The learned potential PET-MAD chose each cell's endings and arrangement. Our DFT code then relaxed all but the semiconductor's middle in r²SCAN (PAW, 480 eV). A barrier joins r²SCAN's Fermi level to the bulk's HSE06 band edges through the electrostatic potential in that middle, with spin–orbit coupling in the valence edge. It and the interface energy are means of the cell's two interfaces. The interface energy is against the bulk semiconductor and the strained contact, whose strain energy is the learned potential's, at the chemical potentials given, which are in the middle of any range that is left free, and against the pure element for any added atoms. That with no reservoir has each cell at the potentials that favour it least, of those that the two crystals allow. A relaxation has settled once its forces are under 0.12 eV/Å and the next step promises under 0.03 eV, or once they are under 0.35 eV/Å and two steps have gained under 0.03 eV.", "check_against_measurements": {"summary": "The calculated electron barriers were compared with 84 published values, for cleanly laid metals and a few silicides on 16 semiconductors, and their difference between two semiconductors under one contact was 0.42 eV off (root mean square), or 0.38 eV without two partly finished cases. Diamond, SiC, GaN and ZnO were then set aside, as their barriers had been 0.6 to 1.2 eV off in separate checks of changing the contact, and on the other eleven it was 0.30 eV off, against 0.58 eV for predicting none, with barriers that were 0.16 eV too low on average, and nearly 0.4 eV on ZnS, ZnTe and CdTe. The difference between two contacts on one III–V crystal was worse than predicting none, and so was that between two nitrides or other such compounds on Si or Ge. On Ge, counting a later comparison, six of the seven contacts that were calculated under 0.35 eV measure 0.49 to 0.60. The ordered alloys, InAs, GaSb, AlSb, AlP, BP, BAs, BeTe, CdSe, the polar faces of CdS, compound contacts on any of these but Si and Ge, hole barriers, interface energies and the effect of changing the face are unchecked.", "properties": {"electron barrier": {"bar": "missed, with an error in a change of 0.42 eV, against a bar of 0.40 and 1.50 for predicting no change, once two partly finished cases are counted", "least_change_taken_as_resolved": "0.45 eV"}}, "failed": {"a barrier's change between two contacts on one III–V crystal": "an error in a change of 0.22 eV, against a bar of 0.40 and 0.17 for predicting no change", "a barrier's change between two nitrides or other such compounds on Si or Ge": "an error in a change of 0.36 eV, against a bar of 0.40 and 0.26 for predicting no change"}}, "notes": ["every interface is clean and at 0 K; the search lets the outer 3 to 4 Å of each crystal mix, which for a reactive metal can take up most or all of the contact, as that may be only 11 Å thick", "the search is short and can miss the lowest arrangement, and the barriers have no image lowering or band bending", "the k-mesh is shifted to leave out the zone's centre, so states at a band's very edge aren't sampled; a negative barrier means that the Fermi level lies in the band, and its size is rough", "VASP supplied the band edges' small steps from the k-mesh to the true extrema, and the spin–orbit shift"], "caution": "Some of these results are doubtful; see the notes after them.", "electron_barrier_eV": 0.34, "hole_barrier_eV": 0.99, "hse06_band_gap_eV": 1.34, "interface_energy_J_per_m2": -0.84, "interface_energy_with_no_reservoir_J_per_m2": 1.57, "values_are": "means over the cells", "cells_without_a_result": 0, "barrier_standard_error_eV": 0.1, "barrier_standard_error_is": "from the 0.14 eV by which such a contact's cells usually scatter", "chemical_potentials_against_the_elements_eV": {"In": -0.38, "P": -0.38, "Ti": -0.86, "Al": -1.73, "N": -1.73}, "cells": [{"contact_face": "(0001)", "contact_strains_percent": [-0.9, -4.6], "area_angstrom2": 87.1, "formula": "Al24In40N36P47Ti74", "electron_barrier_eV": 0.39, "hole_barrier_eV": 0.95, "interface_energy_J_per_m2": -0.84, "k_mesh": [6, 2, 1], "largest_force_eV_per_angstrom": 0.215, "relaxation_settled": true, "thickest_mixed_layer_angstrom": 0.6, "contact_atoms": 134, "contact_atoms_over_3.6_angstrom_from_the_semiconductors": 86, "structure_from_the_learned_potential": {"lattice_angstrom": [[4.174, 4.174, 0.0], [-12.523, 8.349, 0.0], [-5.521, 4.34, 43.444]], "species": ["Ti", "Ti", "Ti", "Ti", "Ti", "Ti", "Ti", "Ti", "Ti", "Ti", "Ti", "Ti", "N", "N", "N", "N", "N", "N", "N", "N", "N", "N", "N", "N", "Ti", "Ti", "Ti", "Ti", "Ti", "Ti", "Ti", "Ti", "Ti", "Ti", "Ti", "Ti", "P", "P", "P", "P", "P", "P", "Ti", "In", "In", "In", "In", "In", "P", "P", "P", "P", "P", "In", "In", "In", "In", "In", "P", "P", "P", "P", "P", "In", "In", "In", "In", "In", "P", "P", "P", "P", "P", "In", "In", "In", "In", "In", "P", "P", "P", "P", "P", "In", "In", "In", "In", "In", "P", "P", "P", "P", "P", "In", "In", "In", "In", "In", "P", "P", "P", "P", "P", "In", "In", "In", "In", "In", "P", "P", "P", "P", "P", "In", "In", "In", "In", "In", "Ti", "P", "P", "P", "P", "P", "P", "Ti", "Ti", "Ti", "Ti", "Ti", "Ti", "Ti", "Ti", "Ti", "Ti", "Ti", "Ti", "N", "N", "N", "N", "N", "N", "N", "N", "N", "N", "N", "N", "Ti", "Ti", "Ti", "Ti", "Ti", "Ti", "Ti", "Ti", "Ti", "Ti", "Ti", "Ti", "Al", "Al", "Al", "Al", "Al", "Al", "Al", "Al", "Al", "Al", "Al", "Al", "Ti", "Ti", "Ti", "Ti", "Ti", "Ti", "Ti", "Ti", "Ti", "Ti", "Ti", "Ti", "N", "N", "N", "N", "N", "N", "N", "N", "N", "N", "N", "N", "Ti", "Ti", "Ti", "Ti", "Ti", "Ti", "Ti", "Ti", "Ti", "Ti", "Ti", "Ti", "Al", "Al", "Al", "Al", "Al", "Al", "Al", "Al", "Al", "Al", "Al", "Al"], "cartesian_positions_angstrom": [[-4.85, 4.715, -15.999], [-9.02, 10.963, -16.006], [-2.771, 6.802, -15.99], [-2.059, 4.003, -15.988], [0.036, 6.095, -15.986], [-11.103, 8.888, -15.984], [-1.377, 1.239, -15.972], [-8.318, 8.18, -15.974], [0.713, 3.325, -15.962], [-6.218, 10.272, -15.96], [-5.54, 7.501, -15.943], [-7.648, 5.415, -15.942], [3.97, 4.228, -14.844], [-1.592, 5.628, -14.828], [-3.666, 3.528, -14.808], [1.872, 2.169, -14.822], [-2.306, 8.426, -14.809], [-0.887, 2.842, -14.798], [-4.369, 6.32, -14.797], [-7.867, 9.805, -14.805], [-9.917, 7.732, -14.785], [1.192, 4.954, -14.771], [-7.169, 7.026, -14.739], [-5.053, 9.104, -14.728], [-1.111, 7.259, -13.711], [-3.211, 5.145, -13.683], [-7.361, 11.415, -13.65], [2.376, 3.768, -13.633], [-9.489, 9.356, -13.627], [-6.715, 8.657, -13.599], [-0.431, 4.497, -13.57], [-5.99, 5.847, -13.572], [0.267, 1.637, -13.543], [-2.466, 2.385, -13.502], [-3.894, 7.914, -13.483], [-8.786, 6.552, -13.474], [-8.6, 12.178, -11.772], [-8.386, 8.469, -11.765], [-0.222, 6.24, -11.703], [-0.614, 2.992, -11.712], [-7.577, 5.339, -11.678], [-3.832, 5.995, -11.555], [-5.52, 4.298, -11.141], [-5.934, 7.46, -11.08], [1.875, 2.037, -10.875], [-6.239, 10.817, -10.85], [-2.3, 2.007, -10.137], [-2.042, 6.0, -9.715], [-10.485, 8.506, -9.047], [-6.2, 8.78, -9.0], [2.011, 3.98, -8.966], [-6.164, 4.19, -8.762], [-2.143, 3.918, -8.473], [-0.004, -0.06, -7.52], [-4.204, 8.473, -7.45], [-8.369, 8.423, -7.577], [0.113, 4.041, -7.284], [-4.249, 4.163, -7.119], [0.003, 1.947, -5.887], [-8.333, 6.367, -5.965], [-8.345, 10.427, -5.958], [-0.003, 6.162, -5.842], [-4.188, 6.378, -5.903], [-6.262, 10.436, -4.428], [-2.087, 6.262, -4.428], [-6.262, 6.262, -4.428], [2.087, 2.087, -4.428], [-2.087, 2.087, -4.428], [-10.436, 8.349, -2.952], [-6.262, 4.174, -2.952], [-6.262, 8.349, -2.952], [2.087, 4.174, -2.952], [-2.087, 4.174, -2.952], [-4.174, 8.349, -1.476], [0.0, 4.174, -1.476], [-4.174, 4.174, -1.476], [-8.349, 8.349, -1.476], [0.0, 0.0, -1.476], [-8.349, 6.262, 0.0], [0.0, 6.262, 0.0], [-4.174, 6.262, 0.0], [-8.349, 10.436, 0.0], [0.0, 2.087, 0.0], [-2.087, 6.262, 1.476], [2.087, 2.087, 1.476], [-2.087, 2.087, 1.476], [-6.262, 6.262, 1.476], [-6.262, 10.436, 1.476], [-6.262, 4.174, 2.952], [2.087, 4.174, 2.952], [-2.087, 4.174, 2.952], [-6.262, 8.349, 2.952], [-10.436, 8.349, 2.952], [0.0, 4.174, 4.428], [-8.349, 8.349, 4.428], [0.0, 0.0, 4.428], [-4.174, 4.174, 4.428], [-4.174, 8.349, 4.428], [-0.022, 6.248, 5.91], [-8.344, 10.449, 5.972], [-0.024, 2.076, 5.961], [-4.208, 6.254, 5.853], [-8.274, 6.28, 5.884], [2.062, 2.11, 7.453], [-6.217, 6.284, 7.415], [-6.157, 10.422, 7.356], [-2.142, 2.029, 7.419], [-2.157, 6.32, 7.312], [-2.281, 4.211, 8.712], [-5.747, 8.363, 8.844], [-2.209, 8.342, 8.855], [-10.39, 8.333, 8.876], [1.884, 4.16, 9.024], [-7.991, 8.479, 9.788], [-4.275, 4.112, 10.249], [-0.351, 4.154, 10.313], [-3.773, 8.334, 10.917], [3.209, 4.083, 11.219], [-10.51, 7.931, 11.31], [-0.794, 6.244, 11.749], [-8.32, 6.802, 11.773], [-5.072, 6.046, 11.779], [-7.302, 9.995, 11.826], [-1.741, 2.545, 11.845], [1.45, 1.876, 11.915], [-6.944, 5.59, 13.485], [-1.26, 4.206, 13.602], [-7.644, 8.375, 13.653], [-4.806, 7.648, 13.64], [-2.026, 6.966, 13.648], [-0.556, 1.399, 13.676], [-4.107, 4.863, 13.661], [-5.574, 10.448, 13.688], [0.826, 6.269, 13.676], [-8.298, 11.156, 13.738], [1.513, 3.462, 13.749], [-10.377, 9.046, 13.882], [-5.725, 4.422, 14.784], [-6.44, 7.181, 14.794], [-4.346, 9.28, 14.819], [-3.656, 6.483, 14.81], [-2.902, 3.712, 14.83], [-0.142, 3.029, 14.87], [-0.844, 5.826, 14.868], [1.968, 5.126, 14.89], [-9.203, 7.858, 14.951], [-7.14, 9.972, 14.951], [-11.982, 8.585, 14.971], [-9.899, 10.686, 14.984], [-3.162, 8.112, 15.997], [-5.265, 6.018, 16.007], [-8.016, 6.688, 16.032], [-2.469, 5.338, 16.02], [-4.556, 3.26, 16.024], [-5.943, 8.781, 16.038], [-1.761, 2.573, 16.052], [0.319, 4.658, 16.053], [3.094, 3.961, 16.121], [-8.726, 9.497, 16.13], [0.996, 1.874, 16.138], [-10.824, 7.4, 16.138], [-10.344, 9.028, 18.353], [-7.549, 8.315, 18.32], [-8.259, 11.117, 18.352], [-5.461, 10.403, 18.321], [-6.86, 5.542, 18.294], [-4.083, 4.863, 18.293], [-1.301, 4.176, 18.308], [-4.774, 7.632, 18.292], [-1.996, 6.952, 18.29], [0.786, 6.265, 18.307], [-0.614, 1.394, 18.343], [1.476, 3.486, 18.342], [1.01, 1.851, 20.585], [-8.726, 9.496, 20.583], [3.097, 3.938, 20.586], [-10.814, 7.409, 20.583], [-8.03, 6.712, 20.574], [-5.25, 6.02, 20.567], [-2.468, 5.33, 20.569], [-5.943, 8.799, 20.574], [-3.162, 8.107, 20.567], [-4.556, 3.243, 20.568], [-1.775, 2.55, 20.578], [0.313, 4.637, 20.579], [-11.982, 8.581, 21.771], [-9.198, 7.881, 21.769], [-9.895, 10.668, 21.771], [-7.11, 9.969, 21.769], [-4.328, 9.273, 21.762], [-5.721, 4.406, 21.758], [-2.94, 3.714, 21.762], [-6.415, 7.186, 21.761], [-3.634, 6.493, 21.758], [-0.853, 5.801, 21.763], [1.931, 5.106, 21.768], [-0.156, 3.018, 21.768], [-10.365, 9.051, 22.963], [-7.579, 8.352, 22.957], [-8.278, 11.138, 22.962], [-5.492, 10.439, 22.958], [-6.884, 5.57, 22.952], [-4.104, 4.878, 22.953], [-1.321, 4.184, 22.957], [-4.797, 7.657, 22.952], [-2.016, 6.965, 22.954], [0.766, 6.271, 22.956], [-0.625, 1.401, 22.961], [1.462, 3.488, 22.961], [0.982, 1.88, 25.22], [-8.75, 9.524, 25.205], [3.07, 3.966, 25.22], [-10.839, 7.438, 25.204], [-8.052, 6.738, 25.205], [-5.271, 6.049, 25.21], [-2.488, 5.346, 25.203], [-5.965, 8.825, 25.205], [-3.189, 8.135, 25.205], [-4.57, 3.261, 25.207], [-1.793, 2.566, 25.215], [0.299, 4.655, 25.218]]}, "structure_relaxed_in_r2scan": {"lattice_angstrom": [[4.174, 4.174, 0.0], [-12.523, 8.349, 0.0], [-5.562, 4.298, 43.523]], "species": ["Ti", "Ti", "Ti", "Ti", "Ti", "Ti", "Ti", "Ti", "Ti", "Ti", "Ti", "Ti", "N", "N", "N", "N", "N", "N", "N", "N", "N", "N", "N", "N", "Ti", "Ti", "Ti", "Ti", "Ti", "Ti", "Ti", "Ti", "Ti", "Ti", "Ti", "Ti", "P", "P", "P", "P", "P", "P", "Ti", "In", "In", "In", "In", "In", "P", "P", "P", "P", "P", "In", "In", "In", "In", "In", "P", "P", "P", "P", "P", "In", "In", "In", "In", "In", "P", "P", "P", "P", "P", "In", "In", "In", "In", "In", "P", "P", "P", "P", "P", "In", "In", "In", "In", "In", "P", "P", "P", "P", "P", "In", "In", "In", "In", "In", "P", "P", "P", "P", "P", "In", "In", "In", "In", "In", "P", "P", "P", "P", "P", "In", "In", "In", "In", "In", "Ti", "P", "P", "P", "P", "P", "P", "Ti", "Ti", "Ti", "Ti", "Ti", "Ti", "Ti", "Ti", "Ti", "Ti", "Ti", "Ti", "N", "N", "N", "N", "N", "N", "N", "N", "N", "N", "N", "N", "Ti", "Ti", "Ti", "Ti", "Ti", "Ti", "Ti", "Ti", "Ti", "Ti", "Ti", "Ti", "Al", "Al", "Al", "Al", "Al", "Al", "Al", "Al", "Al", "Al", "Al", "Al", "Ti", "Ti", "Ti", "Ti", "Ti", "Ti", "Ti", "Ti", "Ti", "Ti", "Ti", "Ti", "N", "N", "N", "N", "N", "N", "N", "N", "N", "N", "N", "N", "Ti", "Ti", "Ti", "Ti", "Ti", "Ti", "Ti", "Ti", "Ti", "Ti", "Ti", "Ti", "Al", "Al", "Al", "Al", "Al", "Al", "Al", "Al", "Al", "Al", "Al", "Al"], "cartesian_positions_angstrom": [[-4.844, 4.743, -16.019], [-9.017, 10.994, -16.032], [-2.776, 6.821, -16.01], [-2.061, 4.033, -16.024], [0.034, 6.115, -16.011], [-11.106, 8.912, -16.016], [-1.364, 1.254, -16.011], [-8.322, 8.206, -15.988], [0.72, 3.347, -15.996], [-6.22, 10.298, -15.98], [-5.536, 7.517, -15.964], [-7.649, 5.433, -15.954], [3.97, 4.25, -14.856], [-1.586, 5.644, -14.842], [-3.658, 3.542, -14.845], [1.874, 2.194, -14.853], [-2.298, 8.441, -14.826], [-0.888, 2.855, -14.836], [-4.364, 6.326, -14.806], [-7.864, 9.831, -14.817], [-9.925, 7.759, -14.809], [1.203, 4.963, -14.818], [-7.163, 7.048, -14.76], [-5.05, 9.122, -14.738], [-1.093, 7.271, -13.735], [-3.203, 5.145, -13.648], [-7.366, 11.445, -13.654], [2.381, 3.768, -13.608], [-9.482, 9.386, -13.653], [-6.712, 8.675, -13.622], [-0.413, 4.506, -13.629], [-5.971, 5.852, -13.593], [0.277, 1.68, -13.58], [-2.475, 2.394, -13.588], [-3.873, 7.915, -13.525], [-8.772, 6.581, -13.53], [-8.562, 12.254, -11.779], [-8.404, 8.513, -11.761], [-0.22, 6.26, -11.748], [-0.712, 3.014, -11.778], [-7.602, 5.348, -11.703], [-3.861, 6.01, -11.54], [-5.533, 4.288, -11.179], [-5.946, 7.479, -11.1], [1.891, 2.002, -10.935], [-6.232, 10.784, -10.866], [-2.306, 1.986, -10.133], [-2.061, 6.034, -9.709], [-10.48, 8.483, -9.056], [-6.202, 8.746, -8.984], [2.004, 3.947, -8.976], [-6.164, 4.223, -8.762], [-2.133, 3.932, -8.484], [-0.003, -0.069, -7.528], [-4.198, 8.456, -7.438], [-8.377, 8.407, -7.568], [0.118, 4.039, -7.277], [-4.242, 4.173, -7.126], [0.001, 1.943, -5.885], [-8.335, 6.356, -5.951], [-8.348, 10.423, -5.954], [-0.004, 6.168, -5.846], [-4.183, 6.372, -5.884], [-6.262, 10.436, -4.428], [-2.087, 6.262, -4.428], [-6.262, 6.262, -4.428], [2.087, 2.087, -4.428], [-2.087, 2.087, -4.428], [-10.436, 8.349, -2.952], [-6.262, 4.174, -2.952], [-6.262, 8.349, -2.952], [2.087, 4.174, -2.952], [-2.087, 4.174, -2.952], [-4.174, 8.349, -1.476], [0.0, 4.174, -1.476], [-4.174, 4.174, -1.476], [-8.349, 8.349, -1.476], [0.0, 0.0, -1.476], [-8.349, 6.262, 0.0], [0.0, 6.262, 0.0], [-4.174, 6.262, 0.0], [-8.349, 10.436, 0.0], [0.0, 2.087, 0.0], [-2.087, 6.262, 1.476], [2.087, 2.087, 1.476], [-2.087, 2.087, 1.476], [-6.262, 6.262, 1.476], [-6.262, 10.436, 1.476], [-6.262, 4.174, 2.952], [2.087, 4.174, 2.952], [-2.087, 4.174, 2.952], [-6.262, 8.349, 2.952], [-10.436, 8.349, 2.952], [0.0, 4.174, 4.428], [-8.349, 8.349, 4.428], [0.0, 0.0, 4.428], [-4.174, 4.174, 4.428], [-4.174, 8.349, 4.428], [0.074, 6.277, 5.93], [-8.358, 10.45, 5.946], [0.0, 2.09, 5.95], [-4.136, 6.245, 5.872], [-8.3, 6.282, 5.85], [2.068, 2.143, 7.468], [-6.228, 6.353, 7.327], [-6.183, 10.411, 7.33], [-2.048, 2.13, 7.512], [-2.048, 6.292, 7.34], [-1.922, 4.3, 8.921], [-5.735, 8.364, 8.79], [-2.19, 8.412, 8.779], [-10.41, 8.326, 8.853], [1.925, 4.211, 9.04], [-7.97, 8.418, 9.745], [-4.158, 4.396, 10.004], [-0.027, 4.34, 10.852], [-3.414, 8.261, 11.053], [3.303, 4.099, 11.163], [-10.416, 7.85, 11.262], [-0.768, 6.81, 11.699], [-8.303, 6.742, 11.77], [-5.056, 6.156, 11.732], [-7.358, 9.982, 11.778], [-1.822, 2.507, 11.853], [1.392, 1.773, 11.842], [-6.982, 5.592, 13.536], [-1.365, 4.14, 13.64], [-7.684, 8.354, 13.632], [-4.844, 7.618, 13.647], [-2.103, 6.916, 13.622], [-0.642, 1.356, 13.678], [-4.168, 4.797, 13.587], [-5.612, 10.43, 13.649], [0.725, 6.201, 13.615], [-8.341, 11.14, 13.712], [1.441, 3.425, 13.652], [-10.416, 9.019, 13.834], [-5.778, 4.367, 14.76], [-6.469, 7.162, 14.795], [-4.388, 9.253, 14.815], [-3.718, 6.44, 14.803], [-2.978, 3.655, 14.81], [-0.195, 2.987, 14.84], [-0.916, 5.768, 14.82], [1.902, 5.071, 14.853], [-9.245, 7.834, 14.931], [-7.179, 9.952, 14.906], [-12.02, 8.554, 14.937], [-9.951, 10.652, 14.932], [-3.207, 8.07, 15.988], [-5.304, 5.972, 15.985], [-8.059, 6.666, 16.003], [-2.527, 5.29, 16.003], [-4.6, 3.202, 15.995], [-5.99, 8.767, 16.017], [-1.819, 2.518, 16.019], [0.262, 4.616, 16.031], [3.047, 3.915, 16.082], [-8.769, 9.478, 16.102], [0.96, 1.84, 16.102], [-10.865, 7.369, 16.109], [-10.38, 8.997, 18.344], [-7.582, 8.283, 18.314], [-8.291, 11.081, 18.346], [-5.49, 10.365, 18.316], [-6.891, 5.494, 18.29], [-4.117, 4.817, 18.287], [-1.337, 4.128, 18.301], [-4.803, 7.586, 18.288], [-2.022, 6.898, 18.287], [0.749, 6.218, 18.302], [-0.648, 1.347, 18.332], [1.446, 3.445, 18.334], [0.973, 1.826, 20.6], [-8.764, 9.472, 20.597], [3.059, 3.914, 20.601], [-10.851, 7.388, 20.596], [-8.067, 6.69, 20.586], [-5.286, 5.996, 20.576], [-2.506, 5.303, 20.579], [-5.981, 8.778, 20.586], [-3.201, 8.083, 20.576], [-4.593, 3.216, 20.58], [-1.811, 2.52, 20.59], [0.275, 4.611, 20.592], [-12.022, 8.56, 21.786], [-9.237, 7.86, 21.784], [-9.935, 10.647, 21.786], [-7.15, 9.948, 21.785], [-4.367, 9.252, 21.773], [-5.76, 4.383, 21.77], [-2.978, 3.69, 21.776], [-6.453, 7.164, 21.775], [-3.673, 6.47, 21.77], [-0.892, 5.778, 21.777], [1.889, 5.082, 21.785], [-0.196, 2.997, 21.783], [-10.409, 9.033, 22.975], [-7.623, 8.333, 22.971], [-8.32, 11.12, 22.975], [-5.535, 10.421, 22.967], [-6.928, 5.552, 22.964], [-4.145, 4.857, 22.962], [-1.364, 4.163, 22.972], [-4.84, 7.639, 22.961], [-2.059, 6.945, 22.964], [0.723, 6.25, 22.972], [-0.67, 1.382, 22.979], [1.418, 3.469, 22.977], [0.933, 1.869, 25.261], [-8.804, 9.52, 25.241], [3.022, 3.958, 25.259], [-10.891, 7.43, 25.242], [-8.099, 6.732, 25.239], [-5.32, 6.038, 25.238], [-2.537, 5.331, 25.239], [-6.02, 8.813, 25.236], [-3.231, 8.121, 25.24], [-4.618, 3.254, 25.241], [-1.845, 2.555, 25.257], [0.252, 4.647, 25.259]]}}, {"contact_face": "(0001)", "contact_strains_percent": [2.9, -5.4], "area_angstrom2": 104.6, "formula": "Al28In48N42P56Ti86", "electron_barrier_eV": 0.3, "hole_barrier_eV": 1.04, "interface_energy_J_per_m2": -0.84, "k_mesh": [4, 2, 1], "largest_force_eV_per_angstrom": 0.086, "relaxation_settled": true, "thickest_mixed_layer_angstrom": 0.6, "contact_atoms": 156, "contact_atoms_over_3.6_angstrom_from_the_semiconductors": 100, "structure_from_the_learned_potential": {"lattice_angstrom": [[4.174, 4.174, 0.0], [-12.523, 12.523, 0.0], [2.573, 0.524, 43.359]], "species": ["Ti", "Ti", "Ti", "Ti", "Ti", "Ti", "Ti", "Ti", "Ti", "Ti", "Ti", "Ti", "Ti", "Ti", "N", "N", "N", "N", "N", "N", "N", "N", "N", "N", "N", "N", "N", "N", "Ti", "Ti", "Ti", "Ti", "Ti", "Ti", "Ti", "Ti", "Ti", "Ti", "Ti", "Ti", "Ti", "Ti", "P", "P", "P", "P", "P", "P", "P", "Ti", "In", "In", "In", "In", "In", "In", "P", "P", "P", "P", "P", "P", "In", "In", "In", "In", "In", "In", "P", "P", "P", "P", "P", "P", "In", "In", "In", "In", "In", "In", "P", "P", "P", "P", "P", "P", "In", "In", "In", "In", "In", "In", "P", "P", "P", "P", "P", "P", "In", "In", "In", "In", "In", "In", "P", "P", "P", "P", "P", "P", "In", "In", "In", "In", "In", "In", "P", "P", "P", "P", "P", "P", "In", "In", "In", "In", "In", "In", "P", "P", "P", "P", "P", "P", "In", "In", "In", "In", "In", "In", "Ti", "P", "P", "P", "P", "P", "P", "P", "Ti", "Ti", "Ti", "Ti", "Ti", "Ti", "Ti", "Ti", "Ti", "Ti", "Ti", "Ti", "Ti", "Ti", "N", "N", "N", "N", "N", "N", "N", "N", "N", "N", "N", "N", "N", "N", "Ti", "Ti", "Ti", "Ti", "Ti", "Ti", "Ti", "Ti", "Ti", "Ti", "Ti", "Ti", "Ti", "Ti", "Al", "Al", "Al", "Al", "Al", "Al", "Al", "Al", "Al", "Al", "Al", "Al", "Al", "Al", "Ti", "Ti", "Ti", "Ti", "Ti", "Ti", "Ti", "Ti", "Ti", "Ti", "Ti", "Ti", "Ti", "Ti", "N", "N", "N", "N", "N", "N", "N", "N", "N", "N", "N", "N", "N", "N", "Ti", "Ti", "Ti", "Ti", "Ti", "Ti", "Ti", "Ti", "Ti", "Ti", "Ti", "Ti", "Ti", "Ti", "Al", "Al", "Al", "Al", "Al", "Al", "Al", "Al", "Al", "Al", "Al", "Al", "Al", "Al"], "cartesian_positions_angstrom": [[-7.798, 9.513, -16.051], [-11.108, 13.392, -16.017], [-6.347, 14.559, -16.032], [-8.414, 12.472, -16.028], [-5.741, 11.577, -16.011], [-9.035, 15.464, -15.994], [-3.016, 10.698, -15.997], [-5.104, 8.611, -15.994], [0.236, 6.845, -15.956], [0.821, 3.843, -15.951], [-1.263, 1.761, -15.951], [-2.431, 7.719, -15.951], [-1.847, 4.728, -15.942], [-4.532, 5.629, -15.944], [-11.61, 11.694, -14.879], [-4.114, 12.02, -14.887], [-6.846, 12.873, -14.864], [-8.886, 10.789, -14.871], [0.342, 2.17, -14.827], [-6.218, 9.916, -14.838], [-3.519, 9.062, -14.832], [-9.496, 13.8, -14.83], [-0.249, 5.166, -14.799], [2.424, 4.245, -14.788], [-5.596, 6.931, -14.799], [-2.945, 6.036, -14.782], [-2.323, 3.054, -14.778], [-0.844, 8.142, -14.739], [-9.978, 12.109, -13.798], [-5.229, 13.304, -13.78], [-6.707, 8.272, -13.733], [-4.627, 10.381, -13.671], [-1.358, 6.438, -13.627], [-0.125, 0.463, -13.637], [-3.412, 4.354, -13.616], [1.34, 5.575, -13.616], [1.951, 2.555, -13.59], [-4.016, 7.403, -13.592], [-7.889, 14.173, -13.596], [-7.331, 11.205, -13.548], [-1.954, 9.468, -13.537], [-0.718, 3.452, -13.467], [-7.962, 9.051, -11.878], [-8.658, 12.319, -11.839], [-8.925, 15.573, -11.822], [-4.186, 5.704, -11.765], [-0.259, 5.384, -11.73], [-3.816, 9.161, -11.762], [0.345, 2.032, -11.702], [-11.033, 12.462, -11.202], [-6.35, 13.784, -11.094], [-2.201, 2.535, -10.885], [-6.011, 10.28, -10.67], [-2.034, 10.259, -10.233], [-2.144, 6.246, -10.21], [2.107, 2.454, -9.768], [-6.231, 12.303, -9.009], [-6.2, 8.283, -8.967], [-2.131, 4.11, -8.848], [-10.468, 12.578, -8.832], [2.061, 4.7, -8.817], [-2.058, 8.25, -8.71], [-4.152, 12.502, -7.508], [-8.291, 12.48, -7.459], [0.036, 8.293, -7.299], [-4.222, 8.314, -7.347], [4.129, 4.26, -7.339], [-0.011, 4.226, -7.398], [-8.348, 10.397, -5.963], [-8.338, 14.6, -5.966], [-4.174, 6.233, -5.885], [-4.177, 10.45, -5.941], [0.012, 2.159, -5.881], [-0.013, 6.236, -5.848], [-6.262, 6.262, -4.428], [-6.262, 10.436, -4.428], [2.087, 6.262, -4.428], [-2.087, 6.262, -4.428], [-6.262, 14.611, -4.428], [-10.436, 14.611, -4.428], [-6.262, 8.349, -2.952], [-6.262, 12.524, -2.952], [-2.087, 4.174, -2.952], [-2.087, 8.349, -2.952], [-10.436, 12.524, -2.952], [2.087, 4.174, -2.952], [0.0, 8.349, -1.476], [-4.174, 8.349, -1.476], [4.174, 4.174, -1.476], [0.0, 4.174, -1.476], [-4.174, 12.524, -1.476], [-8.349, 12.524, -1.476], [-4.174, 6.262, 0.0], [-4.174, 10.436, 0.0], [0.0, 2.087, 0.0], [0.0, 6.262, 0.0], [-8.349, 10.436, 0.0], [-8.349, 14.611, 0.0], [2.087, 6.262, 1.476], [-2.087, 6.262, 1.476], [-6.262, 14.611, 1.476], [-10.436, 14.611, 1.476], [-2.087, 10.436, 1.476], [-6.262, 10.436, 1.476], [-2.087, 4.174, 2.952], [-2.087, 8.349, 2.952], [-10.436, 12.524, 2.952], [2.087, 4.174, 2.952], [-6.262, 8.349, 2.952], [-6.262, 12.524, 2.952], [4.174, 4.174, 4.428], [0.0, 4.174, 4.428], [-4.174, 12.524, 4.428], [-8.349, 12.524, 4.428], [0.0, 8.349, 4.428], [-4.174, 8.349, 4.428], [-0.066, 2.07, 5.897], [0.023, 6.281, 5.864], [-8.352, 10.44, 5.98], [-8.369, 14.598, 5.993], [-4.101, 6.25, 5.868], [-4.17, 10.448, 5.907], [-6.264, 14.591, 7.496], [-10.55, 14.615, 7.404], [-2.024, 10.387, 7.264], [-6.228, 10.47, 7.428], [2.039, 6.282, 7.409], [-2.02, 6.236, 7.34], [-6.022, 8.275, 8.724], [1.569, 4.209, 8.852], [-1.984, 4.218, 8.855], [-2.045, 8.332, 8.781], [-10.517, 12.54, 8.95], [-6.12, 12.492, 9.052], [3.782, 4.112, 9.867], [-4.144, 4.294, 10.145], [-8.03, 8.209, 10.217], [-4.064, 8.304, 10.341], [-0.324, 4.314, 10.875], [-7.48, 12.505, 11.252], [-10.404, 12.948, 11.393], [-3.522, 6.194, 11.744], [-0.053, 1.696, 11.793], [-3.469, 10.358, 11.791], [0.782, 6.703, 11.807], [-9.435, 15.1, 11.857], [-6.845, 9.759, 11.879], [-10.001, 10.569, 11.987], [-1.326, 3.095, 13.478], [-1.896, 6.168, 13.553], [-4.051, 4.105, 13.575], [3.464, 4.3, 13.651], [-7.362, 7.998, 13.64], [-5.258, 10.08, 13.662], [-7.976, 10.962, 13.698], [1.388, 2.233, 13.71], [-4.674, 7.059, 13.695], [0.717, 5.227, 13.681], [-2.59, 9.161, 13.69], [-8.496, 13.879, 13.751], [-5.877, 13.095, 13.788], [-10.613, 11.818, 13.932], [-2.441, 4.476, 14.712], [2.333, 5.649, 14.785], [-3.052, 7.444, 14.787], [0.223, 3.543, 14.803], [-5.138, 5.395, 14.799], [-5.755, 8.391, 14.832], [-0.335, 6.561, 14.805], [-6.342, 11.337, 14.881], [-8.416, 9.271, 14.89], [-3.642, 10.444, 14.886], [-11.705, 13.142, 14.963], [-9.591, 15.192, 14.962], [-9.009, 12.238, 14.991], [-6.924, 14.3, 15.018], [1.25, 6.99, 15.948], [-0.87, 4.879, 15.957], [-3.516, 5.775, 15.959], [-1.439, 7.863, 15.961], [-0.286, 1.922, 16.011], [1.811, 3.998, 16.017], [-4.131, 8.756, 16.011], [-6.21, 6.683, 16.016], [-6.805, 9.659, 16.043], [-4.722, 11.738, 16.043], [-7.399, 12.622, 16.122], [-10.097, 13.545, 16.133], [-8.025, 15.619, 16.135], [-9.476, 10.541, 16.143], [1.333, 2.354, 18.296], [3.418, 4.439, 18.295], [0.748, 5.322, 18.248], [-1.922, 6.196, 18.236], [-1.341, 3.237, 18.253], [-4.006, 4.111, 18.233], [-2.508, 9.172, 18.253], [-5.192, 10.069, 18.279], [-4.595, 7.085, 18.255], [-7.28, 7.984, 18.28], [-5.786, 13.04, 18.322], [-8.486, 13.958, 18.335], [-7.87, 10.96, 18.324], [-10.574, 11.877, 18.338], [-10.105, 13.548, 20.546], [-8.018, 15.635, 20.547], [1.822, 4.009, 20.534], [-0.853, 4.894, 20.517], [-0.264, 1.921, 20.534], [1.234, 6.981, 20.517], [-1.442, 7.865, 20.508], [-4.123, 8.754, 20.515], [-3.529, 5.777, 20.509], [-6.21, 6.667, 20.514], [-4.722, 11.736, 20.534], [-7.414, 12.64, 20.548], [-6.809, 9.649, 20.534], [-9.502, 10.552, 20.545], [-9.619, 15.227, 21.717], [-11.706, 13.14, 21.717], [2.312, 5.683, 21.708], [-0.364, 6.569, 21.695], [0.224, 3.596, 21.708], [-2.451, 4.481, 21.695], [-5.128, 5.368, 21.688], [-3.636, 10.432, 21.695], [-3.041, 7.454, 21.688], [-5.723, 8.346, 21.695], [-8.412, 9.244, 21.706], [-6.931, 14.325, 21.716], [-6.325, 11.332, 21.708], [-9.018, 12.237, 21.716], [1.304, 2.293, 22.892], [3.391, 4.381, 22.892], [0.713, 5.27, 22.886], [-1.962, 6.154, 22.876], [-1.375, 3.183, 22.887], [-4.049, 4.066, 22.876], [-2.55, 9.127, 22.869], [-5.236, 10.022, 22.874], [-4.638, 7.04, 22.87], [-7.323, 7.935, 22.871], [-5.841, 13.013, 22.881], [-8.533, 13.918, 22.89], [-7.928, 10.924, 22.881], [-10.62, 11.831, 22.889], [-10.15, 13.505, 25.13], [-8.062, 15.594, 25.127], [1.785, 3.96, 25.146], [-0.886, 4.851, 25.141], [-0.301, 1.874, 25.144], [1.2, 6.937, 25.143], [-1.473, 7.818, 25.133], [-4.149, 8.709, 25.104], [-3.56, 5.73, 25.129], [-6.245, 6.624, 25.112], [-4.761, 11.702, 25.1], [-7.459, 12.596, 25.106], [-6.853, 9.604, 25.1], [-9.551, 10.511, 25.112]]}, "structure_relaxed_in_r2scan": {"lattice_angstrom": [[4.174, 4.174, 0.0], [-12.523, 12.523, 0.0], [2.568, 0.568, 43.365]], "species": ["Ti", "Ti", "Ti", "Ti", "Ti", "Ti", "Ti", "Ti", "Ti", "Ti", "Ti", "Ti", "Ti", "Ti", "N", "N", "N", "N", "N", "N", "N", "N", "N", "N", "N", "N", "N", "N", "Ti", "Ti", "Ti", "Ti", "Ti", "Ti", "Ti", "Ti", "Ti", "Ti", "Ti", "Ti", "Ti", "Ti", "P", "P", "P", "P", "P", "P", "P", "Ti", "In", "In", "In", "In", "In", "In", "P", "P", "P", "P", "P", "P", "In", "In", "In", "In", "In", "In", "P", "P", "P", "P", "P", "P", "In", "In", "In", "In", "In", "In", "P", "P", "P", "P", "P", "P", "In", "In", "In", "In", "In", "In", "P", "P", "P", "P", "P", "P", "In", "In", "In", "In", "In", "In", "P", "P", "P", "P", "P", "P", "In", "In", "In", "In", "In", "In", "P", "P", "P", "P", "P", "P", "In", "In", "In", "In", "In", "In", "P", "P", "P", "P", "P", "P", "In", "In", "In", "In", "In", "In", "Ti", "P", "P", "P", "P", "P", "P", "P", "Ti", "Ti", "Ti", "Ti", "Ti", "Ti", "Ti", "Ti", "Ti", "Ti", "Ti", "Ti", "Ti", "Ti", "N", "N", "N", "N", "N", "N", "N", "N", "N", "N", "N", "N", "N", "N", "Ti", "Ti", "Ti", "Ti", "Ti", "Ti", "Ti", "Ti", "Ti", "Ti", "Ti", "Ti", "Ti", "Ti", "Al", "Al", "Al", "Al", "Al", "Al", "Al", "Al", "Al", "Al", "Al", "Al", "Al", "Al", "Ti", "Ti", "Ti", "Ti", "Ti", "Ti", "Ti", "Ti", "Ti", "Ti", "Ti", "Ti", "Ti", "Ti", "N", "N", "N", "N", "N", "N", "N", "N", "N", "N", "N", "N", "N", "N", "Ti", "Ti", "Ti", "Ti", "Ti", "Ti", "Ti", "Ti", "Ti", "Ti", "Ti", "Ti", "Ti", "Ti", "Al", "Al", "Al", "Al", "Al", "Al", "Al", "Al", "Al", "Al", "Al", "Al", "Al", "Al"], "cartesian_positions_angstrom": [[-7.785, 9.451, -16.025], [-11.092, 13.346, -15.997], [-6.339, 14.504, -16.016], [-8.403, 12.424, -16.007], [-5.722, 11.524, -16.0], [-9.016, 15.418, -15.97], [-3.014, 10.649, -15.99], [-5.091, 8.554, -15.982], [0.256, 6.799, -15.96], [0.84, 3.801, -15.949], [-1.245, 1.719, -15.938], [-2.424, 7.678, -15.961], [-1.829, 4.684, -15.947], [-4.52, 5.583, -15.922], [-11.592, 11.644, -14.841], [-4.095, 11.967, -14.866], [-6.832, 12.813, -14.838], [-8.879, 10.726, -14.85], [0.361, 2.126, -14.801], [-6.2, 9.854, -14.818], [-3.512, 9.012, -14.807], [-9.486, 13.739, -14.817], [-0.229, 5.128, -14.807], [2.44, 4.214, -14.765], [-5.582, 6.885, -14.783], [-2.926, 5.992, -14.776], [-2.307, 3.01, -14.778], [-0.832, 8.099, -14.747], [-9.963, 12.042, -13.753], [-5.208, 13.236, -13.741], [-6.68, 8.222, -13.675], [-4.613, 10.339, -13.621], [-1.32, 6.414, -13.639], [-0.101, 0.429, -13.602], [-3.4, 4.322, -13.58], [1.352, 5.548, -13.6], [1.974, 2.515, -13.58], [-3.982, 7.348, -13.57], [-7.885, 14.122, -13.592], [-7.316, 11.154, -13.569], [-1.94, 9.412, -13.553], [-0.709, 3.429, -13.501], [-7.986, 8.887, -11.828], [-8.59, 12.308, -11.804], [-8.881, 15.547, -11.782], [-4.25, 5.603, -11.732], [-0.281, 5.322, -11.745], [-3.782, 9.077, -11.746], [0.305, 2.042, -11.71], [-11.023, 12.544, -11.205], [-6.347, 13.866, -11.072], [-2.25, 2.621, -10.904], [-6.046, 10.418, -10.815], [-2.082, 10.346, -10.209], [-2.17, 6.329, -10.276], [2.081, 2.472, -9.785], [-6.222, 12.365, -9.003], [-6.192, 8.397, -8.989], [-2.144, 4.186, -8.861], [-10.472, 12.548, -8.834], [2.052, 4.701, -8.794], [-2.07, 8.298, -8.707], [-4.133, 12.543, -7.505], [-8.291, 12.496, -7.456], [0.031, 8.312, -7.304], [-4.234, 8.336, -7.347], [4.125, 4.255, -7.333], [-0.024, 4.233, -7.395], [-8.346, 10.422, -5.944], [-8.345, 14.605, -5.946], [-4.178, 6.252, -5.881], [-4.173, 10.475, -5.936], [0.007, 2.161, -5.88], [-0.013, 6.251, -5.847], [-6.262, 6.262, -4.428], [-6.262, 10.436, -4.428], [2.087, 6.262, -4.428], [-2.087, 6.262, -4.428], [-6.262, 14.611, -4.428], [-10.436, 14.611, -4.428], [-6.262, 8.349, -2.952], [-6.262, 12.524, -2.952], [-2.087, 4.174, -2.952], [-2.087, 8.349, -2.952], [-10.436, 12.524, -2.952], [2.087, 4.174, -2.952], [0.0, 8.349, -1.476], [-4.174, 8.349, -1.476], [4.174, 4.174, -1.476], [0.0, 4.174, -1.476], [-4.174, 12.524, -1.476], [-8.349, 12.524, -1.476], [-4.174, 6.262, 0.0], [-4.174, 10.436, 0.0], [0.0, 2.087, 0.0], [0.0, 6.262, 0.0], [-8.349, 10.436, 0.0], [-8.349, 14.611, 0.0], [2.087, 6.262, 1.476], [-2.087, 6.262, 1.476], [-6.262, 14.611, 1.476], [-10.436, 14.611, 1.476], [-2.087, 10.436, 1.476], [-6.262, 10.436, 1.476], [-2.087, 4.174, 2.952], [-2.087, 8.349, 2.952], [-10.436, 12.524, 2.952], [2.087, 4.174, 2.952], [-6.262, 8.349, 2.952], [-6.262, 12.524, 2.952], [4.174, 4.174, 4.428], [0.0, 4.174, 4.428], [-4.174, 12.524, 4.428], [-8.349, 12.524, 4.428], [0.0, 8.349, 4.428], [-4.174, 8.349, 4.428], [-0.066, 2.071, 5.875], [-0.041, 6.292, 5.88], [-8.338, 10.437, 5.956], [-8.363, 14.608, 5.969], [-4.176, 6.246, 5.893], [-4.156, 10.452, 5.916], [-6.244, 14.596, 7.472], [-10.543, 14.642, 7.376], [-2.062, 10.391, 7.406], [-6.221, 10.42, 7.435], [2.027, 6.276, 7.362], [-2.106, 6.327, 7.386], [-6.013, 8.311, 8.838], [1.55, 4.222, 8.815], [-2.0, 4.218, 8.805], [-2.285, 8.345, 8.964], [-10.472, 12.561, 8.91], [-6.133, 12.491, 9.016], [3.779, 4.132, 9.805], [-4.212, 4.195, 10.027], [-8.09, 8.244, 10.322], [-4.286, 8.409, 10.872], [-0.477, 4.357, 10.934], [-7.552, 12.554, 11.162], [-10.493, 13.004, 11.346], [-3.423, 5.947, 11.722], [-0.086, 1.68, 11.774], [-2.611, 10.608, 11.774], [0.841, 6.685, 11.777], [-9.426, 15.116, 11.806], [-6.8, 9.966, 11.767], [-10.005, 10.606, 11.908], [-1.311, 3.061, 13.497], [-1.904, 6.138, 13.555], [-4.034, 4.077, 13.566], [3.459, 4.295, 13.631], [-7.346, 8.015, 13.581], [-5.199, 10.06, 13.566], [-7.939, 10.973, 13.66], [1.387, 2.232, 13.666], [-4.662, 7.019, 13.534], [0.708, 5.22, 13.655], [-2.588, 9.139, 13.623], [-8.483, 13.874, 13.712], [-5.843, 13.087, 13.688], [-10.612, 11.832, 13.872], [-2.43, 4.465, 14.706], [2.332, 5.642, 14.773], [-3.044, 7.421, 14.741], [0.243, 3.539, 14.797], [-5.138, 5.376, 14.746], [-5.724, 8.382, 14.737], [-0.328, 6.55, 14.786], [-6.305, 11.337, 14.816], [-8.406, 9.288, 14.839], [-3.617, 10.446, 14.801], [-11.693, 13.139, 14.936], [-9.582, 15.179, 14.91], [-8.999, 12.238, 14.934], [-6.899, 14.3, 14.951], [1.251, 6.972, 15.934], [-0.857, 4.87, 15.946], [-3.531, 5.775, 15.917], [-1.438, 7.852, 15.93], [-0.271, 1.913, 15.985], [1.837, 3.985, 15.992], [-4.121, 8.747, 15.948], [-6.199, 6.684, 15.943], [-6.783, 9.657, 15.968], [-4.703, 11.735, 15.983], [-7.381, 12.623, 16.065], [-10.079, 13.545, 16.097], [-8.008, 15.607, 16.098], [-9.47, 10.54, 16.086], [1.396, 2.376, 18.276], [3.482, 4.456, 18.277], [0.801, 5.34, 18.232], [-1.876, 6.22, 18.214], [-1.288, 3.256, 18.237], [-3.963, 4.124, 18.211], [-2.459, 9.198, 18.215], [-5.134, 10.085, 18.236], [-4.545, 7.103, 18.215], [-7.222, 8.0, 18.236], [-5.734, 13.055, 18.288], [-8.427, 13.966, 18.306], [-7.812, 10.972, 18.283], [-10.513, 11.886, 18.307], [-10.092, 13.541, 20.53], [-8.004, 15.629, 20.534], [1.836, 4.002, 20.526], [-0.843, 4.891, 20.5], [-0.25, 1.917, 20.525], [1.243, 6.98, 20.502], [-1.436, 7.862, 20.493], [-4.119, 8.753, 20.493], [-3.523, 5.775, 20.491], [-6.206, 6.666, 20.493], [-4.712, 11.73, 20.51], [-7.402, 12.633, 20.532], [-6.8, 9.646, 20.509], [-9.49, 10.547, 20.529], [-9.602, 15.218, 21.711], [-11.691, 13.131, 21.709], [2.325, 5.676, 21.699], [-0.354, 6.564, 21.683], [0.237, 3.59, 21.7], [-2.441, 4.476, 21.684], [-5.12, 5.362, 21.674], [-3.627, 10.423, 21.68], [-3.034, 7.447, 21.673], [-5.714, 8.338, 21.68], [-8.4, 9.234, 21.691], [-6.915, 14.314, 21.704], [-6.313, 11.321, 21.693], [-9.003, 12.228, 21.706], [1.321, 2.286, 22.886], [3.41, 4.37, 22.887], [0.725, 5.264, 22.877], [-1.952, 6.147, 22.862], [-1.359, 3.172, 22.877], [-4.04, 4.062, 22.864], [-2.542, 9.12, 22.858], [-5.227, 10.01, 22.863], [-4.631, 7.033, 22.859], [-7.313, 7.925, 22.861], [-5.825, 12.999, 22.872], [-8.513, 13.905, 22.885], [-7.913, 10.911, 22.873], [-10.603, 11.819, 22.882], [-10.178, 13.472, 25.138], [-8.095, 15.564, 25.137], [1.753, 3.928, 25.148], [-0.917, 4.825, 25.141], [-0.33, 1.845, 25.151], [1.168, 6.904, 25.141], [-1.508, 7.786, 25.132], [-4.188, 8.679, 25.112], [-3.599, 5.704, 25.134], [-6.28, 6.584, 25.116], [-4.794, 11.664, 25.109], [-7.498, 12.556, 25.119], [-6.888, 9.563, 25.109], [-9.586, 10.476, 25.119]]}}], "notes_on_the_results": {"notes": ["in cells 1 and 2 the two interfaces together are rich in the semiconductor's anions, as the search could choose among a face's endings and add atoms; a real contact with fewer to draw on could have another barrier", "a negative interface energy may mean that the two crystals gain by reacting, or may come from where a free chemical potential was put in its range. The barrier is that of the arrangements found, and another search could give a different one", "the search could add or remove atoms at the chemical potentials given, as if from a reservoir, and the interface energy includes what that gained; had the two crystals been their only source, with pure elements left over, the same cells would give 1.57 J/m², or less if those elements reacted in turn"]}, "run_times": ["structure search with the learned potential PET-MAD, 3 runs (221 to 331 atoms): 1,482 to 1,836 s each on 16 vCPUs (AMD EPYC).", "r²SCAN relaxation in our DFT code (221 atoms): 929 s on 16 vCPUs (AMD EPYC).", "r²SCAN single point in our DFT code (221 atoms): 663 s on 60 vCPUs (Intel Xeon).", "r²SCAN relaxation in our DFT code (260 atoms): 566 s on 60 vCPUs (Intel Xeon).", "r²SCAN single point in our DFT code (260 atoms): 162 s on 60 vCPUs (AMD EPYC)."]}